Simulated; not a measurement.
{"title": "On fluorinated anatase TiO₂(101), with 10.3 F per nm², one Ti atom takes 2 Me₂amd in exchange for the surface's halide", "sort": "ligand exchange", "process": "A model of a step in thermal atomic layer etching. Materials and reagents are varied systematically, so this pair needn't be a known or workable etch.", "surface": "fluorinated anatase TiO₂(101), with 10.3 F per nm². The reacting atom is one of the top Ti atoms, chosen for its bonds to F. It starts with 4 O and 2 F as neighbours, of which 1 F is terminal.", "notation": "Each energy is that of its equation's right side less the left, so it's negative where energy is released. What isn't in square brackets is a gas. Me₂amd is N,N'-dimethylacetamidinate.", "series": [{"series": "On fluorides and fluorinated surfaces, a metal atom takes 2 Me₂amd in exchange for the surface's halide", "what_changes": "the surface", "here": "fluorinated anatase TiO₂(101), with 10.3 F per nm²"}, {"series": "On fluorinated anatase TiO₂(101), with 10.3 F per nm², one Ti atom takes 2 of an anionic ligand in exchange for the surface's halide", "what_changes": "the ligand", "here": "Me₂amd"}, {"series": "On fluorinated anatase TiO₂(101), with 10.3 F per nm², one Ti atom takes one Me₂amd after another", "what_changes": "their number", "here": 2}], "method": {"slab": "The slab was cut from the bulk crystal, with 4 corrugated layers, of which the lowest is held. Some of the top layer's O were each exchanged for two F, at places that were sought with the learned potential PET-MAD and ranked in r²SCAN+rVV10. Its back has the same ending, which is held too. For this record DFT relaxed all but the 42 held atoms of the slab's 156 (Ti₄₈O₈₄F₂₄), in a periodic cell of 11.33 by 10.25 Å at 90° (1.16 nm²) that is 35 Å high.", "dft": "Plane-wave PAW DFT in our DFT code, with a cutoff of 570 eV (around which the plane waves fade out), a 2×2 mesh of k-points shifted from Γ by 0.5 and 0.5 of a step, Gaussian smearing of 0.02 eV and a dipole correction. Each gas is one molecule in a box, at the same cutoff. Structures were converged on r²SCAN+rVV10's own forces, to 0.03 eV/Å unless a doubt says otherwise, by our optimiser, in which a learned potential only chooses the next point. Each energy is then a single point with a search for lower electronic states, magnetic ones included. The values in HSE06-D3(BJ), rev-vdW-DF2, RPBE and ωB97M-V are such single points on r²SCAN+rVV10's structures, and not those methods' own minima or saddles. RPBE has no dispersion term, so can put a state that dispersion binds, as it does a large adsorbed molecule, far too high.", "search": "Each changed surface was searched with the potential PET-MAD-S 1.6, learned from r²SCAN without spin, with D3(BJ) added, in 144 to 576 relaxations from random starts, short hot dynamics, ligands placed anew and hops of anions. Only forms in which every ligand is whole and bonded to the reacting atom, and no other metal atom has moved by over 1.6 Å, were counted. Those counts include a deeper search, from new starts and with more moves of anions, for the surface with 2 Me₂amd on its Ti atom and 2 F fewer and the surface without its Ti atom and 4 F. The vacancy was also searched without the limit on moves, which found nothing over 0.1 eV below the given form. More starts were then made from these states' forms and their relatives' (with other ligands, or more or fewer, on this slab or a like one), and most were first relaxed and ranked with a second learned potential. Such a start led DFT to the given form of [the surface without its Ti atom and 4 F]. This record's counts and times leave out that ranking, and the starts that weren't kept. Molecules' shapes and spins were searched with the learned potential OrbMol-v2. DFT relaxed the lowest one or few of each, and its own lowest is given. A lower form may exist."}, "known_errors": ["This sort missed our check against the temperatures at which chlorosilanes and TiCl₄ begin to etch fluoride powders, which tests only an order. Over 17 cases, the energy of an atom's whole removal from one flat face in r²SCAN+rVV10 put 28 of 38 like pairs (74%) in the measured order, where the mark was 75% and chance gives 50%. Those cases rest on seven slabs, and no other ligand or sort of surface was tested.", "A search with twice the effort and another seed led DFT to a form of one of the changed surfaces over 0.1 eV lower in 11 of 46 repeated cases (by up to 1.33 eV). Those repeats were made without any deeper search. On halides, slabs with 1.5 to 2.1 times the atoms changed 12 cases' energies by 0.076 eV on average (2.1% of their mean size), and by at most 0.22. VASP, on the same structures and where it found the same total moments, changed 26 cases' energies by 0.035 eV on average (1.3% of their mean size), and by at most 0.18. A finer k-mesh changed 24 cases' energies by 0.007 eV on average (0.2% of their mean size), and by at most 0.08.", "With two or more ligands on the atom, one search alone can miss a far lower form. ", "Molecules and crystals passed our check of the changes between like cases, against measured or tabulated enthalpies, which include the vibrations that these energies lack. r²SCAN+rVV10's mean errors, with their shares of the enthalpies' mean size, were 0.17 eV (5%) for 19 sublimations of halides, 0.10 eV (9%) for 13 gaseous dimers and adducts, 0.31 eV (33%) for 9 gas reactions that each exchange two to four F for Cl (half of it from InF₃ alone) and 0.33 eV (35%) for 4 reactions that form gaseous acetylacetonates. In the first two groups its values mostly lie above the enthalpies. On r²SCAN+rVV10's structures the four shares were 4, 8, 50 and 52% in HSE06-D3(BJ); 11, 10, 39 and 46% in rev-vdW-DF2; 43, 42, 41 and 53% in RPBE; 4, 5, 35 and 24% in ωB97M-V.", "Energies are electronic ones, extrapolated to no smearing, with no zero-point, thermal or entropy terms and no spin–orbit coupling. They hold for this slab and coverage, and the slab's size wasn't varied for this case.", "These are differences between minima. No barrier was calculated, nor any decomposition of the ligands, and each gas is the one written molecule, though some would condense or form larger ones."], "values": [{"quantity": "energy to take up the last ligand from its acid", "definition": "[the surface with 1 Me₂amd on its Ti atom and 1 F fewer] + H(Me₂amd) → [the surface with 2 Me₂amd on its Ti atom and 2 F fewer] + HF", "eV": {"r²SCAN+rVV10": 0.56, "HSE06-D3(BJ)": 0.52, "rev-vdW-DF2": 0.58, "RPBE": 1.82}, "agreement": "The 3 methods with dispersion agree on the sign, and span 0.06 eV, or 11% of r²SCAN+rVV10's value. RPBE, without dispersion, has the same sign as r²SCAN+rVV10."}, {"quantity": "energy for the atom to leave with its ligands", "definition": "[the surface with 2 Me₂amd on its Ti atom and 2 F fewer] → [the surface without its Ti atom and 4 F] + TiF₂(Me₂amd)₂", "eV": {"r²SCAN+rVV10": 3.67, "HSE06-D3(BJ)": 3.68, "rev-vdW-DF2": 2.94, "RPBE": -0.21, "ωB97M-V": 3.67}, "agreement": "The 4 methods with dispersion agree on the sign, and span 0.74 eV, or 20% of r²SCAN+rVV10's value. RPBE, without dispersion, has the opposite sign to r²SCAN+rVV10."}, {"quantity": "energy for the atom to leave as its plain halide", "definition": "[the starting surface] → [the surface without its Ti atom and 4 F] + TiF₄", "eV": {"r²SCAN+rVV10": 3.5, "HSE06-D3(BJ)": 3.53, "rev-vdW-DF2": 2.78, "RPBE": 1.11, "ωB97M-V": 3.47}, "agreement": "The 4 methods with dispersion agree on the sign, and span 0.75 eV, or 21% of r²SCAN+rVV10's value. RPBE, without dispersion, has the same sign as r²SCAN+rVV10."}, {"quantity": "energy of the whole removal from this site", "definition": "[the starting surface] + 2 H(Me₂amd) → [the surface without its Ti atom and 4 F] + TiF₂(Me₂amd)₂ + 2 HF", "eV": {"r²SCAN+rVV10": 4.48, "HSE06-D3(BJ)": 4.42, "rev-vdW-DF2": 3.8, "RPBE": 2.79, "ωB97M-V": 4.42}, "agreement": "The 4 methods with dispersion agree on the sign, and span 0.68 eV, or 15% of r²SCAN+rVV10's value. RPBE, without dispersion, has the same sign as r²SCAN+rVV10."}], "notes": ["In the search for the surface with 2 Me₂amd on its Ti atom and 2 F fewer, the learned potential met a form 0.24 eV below its own lowest, in which a ligand was no longer bonded to the reacting atom, and which DFT didn't calculate. That form was passed over, so the state may be metastable.", "With 2 Me₂amd, a ligand is mainly bonded to a neighbouring Ti atom.", "Around the vacancy, 1 of the surface's own O has changed site. That state's energy includes this, on which the methods can differ much."], "states": {"about": "All of these are r²SCAN+rVV10's, unless a key names another method. An atom's number is its place in the cell, and a bonded neighbour is any atom within about 1.3 times the sum of the covalent radii. A slab's gap and edges are those of the whole thin slab at its k-points, surface states and underside included, so they aren't the material's own. Those points omit Γ, so they can overstate even the slab's gap, and serve only to compare states. Where a molecule has no bound empty level, its LUMO is a state of its box. The dipole is the whole cell's, and is positive where its positive end is on top. Numbers differ from state to state. Positions are those of the reacting atom, its ligands and their bonded neighbours, or of the atoms around a vacancy, with the vacuum along +z.", "each": [{"state": "the starting surface", "formula": "Ti₄₈O₈₄F₂₄", "bonded_neighbours_Å": {"Ti144": "F156 1.75, F150 1.99, O138 1.93, O137 1.93, O131 1.97, O118 2.07"}, "bonds_that_tie_it_to_the_surface_Å": {"Ti144": [1.93, 1.93, 1.97, 1.99, 2.07]}, "bader_charges_e": {"Ti144": 2.42}, "gap_eV": {"r²SCAN+rVV10": 2.98, "HSE06-D3(BJ)": 4.13}, "band_edges_from_the_vacuum_eV": {"r²SCAN+rVV10": {"highest_filled": -9.61, "lowest_empty": -6.63}, "HSE06-D3(BJ)": {"highest_filled": -10.48, "lowest_empty": -6.35}}, "dipole_e_Å": -0.02, "positions_Å": "O118 7.54 7.32 17.61; O131 7.54 4.38 18.50; O137 9.43 5.88 19.04; O138 5.65 5.88 19.03; Ti144 7.54 6.17 19.33; F150 7.54 8.07 19.91; F156 7.54 5.75 21.02"}, {"state": "the surface with 1 Me₂amd on its Ti atom and 1 F fewer", "formula": "Ti₄₈C₄H₉N₂O₈₄F₂₃", "other_starts_relaxed_by_dft_lie_higher_by_eV": [0.0, 0.0, 0.53], "bonded_neighbours_Å": {"Ti144": "O138 1.91, O137 1.99, O131 2.09, F150 2.03, N156 2.04, N160 2.05, C158 2.49"}, "bonds_that_tie_it_to_the_surface_Å": {"Ti144": [1.91, 1.99, 2.03, 2.09]}, "ligands'_bonds_to_metal_atoms_Å": ["Me₂amd: N156–Ti144 2.04, C158–Ti144 2.49, N160–Ti144 2.05"], "rise_from_its_starting_place_Å": 0.55, "bader_charges_e": {"Ti144": 2.3, "N156": -1.29, "N160": -1.29, "sum over the ligands": -0.21}, "gap_eV": {"r²SCAN+rVV10": 1.11, "HSE06-D3(BJ)": 1.99}, "dipole_e_Å": 1.06}, {"state": "the surface with 2 Me₂amd on its Ti atom and 2 F fewer", "formula": "Ti₄₈C₈H₁₈N₄O₈₄F₂₂", "other_starts_relaxed_by_dft_lie_higher_by_eV": [0.0, 0.07, 0.08], "bonded_neighbours_Å": {"Ti144": "O137 1.96, O138 2.10, O131 2.18, N155 2.00, N159 2.14, N170 2.42, F149 2.01, C157 2.52"}, "bonds_that_tie_it_to_the_surface_Å": {"Ti144": [1.96, 2.01, 2.1, 2.18]}, "ligands'_bonds_to_metal_atoms_Å": ["Me₂amd: N155–Ti144 2.00, C157–Ti144 2.52, N159–Ti144 2.14", "Me₂amd: N170–Ti144 2.42, N174–Ti141 1.95"], "rise_from_its_starting_place_Å": 0.75, "bader_charges_e": {"Ti144": 2.3, "N155": -1.27, "N159": -1.31, "N170": -1.23, "N174": -1.24, "sum over the ligands": -0.55}, "gap_eV": {"r²SCAN+rVV10": 1.2, "HSE06-D3(BJ)": 2.09}, "band_edges_from_the_vacuum_eV": {"r²SCAN+rVV10": {"highest_filled": -5.28, "lowest_empty": -4.08}, "HSE06-D3(BJ)": {"highest_filled": -5.84, "lowest_empty": -3.75}}, "dipole_e_Å": 1.62, "positions_Å": "O131 7.55 4.24 18.78; O137 9.35 5.83 19.11; O138 5.72 5.83 19.24; Ti141 11.29 6.12 19.33; Ti144 7.64 5.99 20.07; F149 7.47 7.97 19.85; N155 7.37 4.63 21.51; C156 7.66 3.25 21.83; C157 6.52 5.38 22.24; C158 5.69 4.84 23.36; N159 6.50 6.59 21.78; C160 5.65 7.66 22.26; H161 8.65 3.15 22.28; H162 6.91 2.85 22.51; H163 7.64 2.65 20.93; H164 5.03 4.06 22.99; H165 5.08 5.63 23.80; H166 6.32 4.41 24.14; H167 4.61 7.36 22.32; H168 5.98 8.00 23.24; H169 5.72 8.50 21.58; N170 9.24 6.96 21.61; C171 8.79 8.14 22.35; C172 10.39 6.49 21.98; C173 11.12 7.01 23.19; N174 11.07 5.59 21.19; C175 11.86 4.54 21.84; H176 8.45 7.87 23.35; H177 9.59 8.87 22.44; H178 7.97 8.61 21.82; H179 12.00 6.43 23.41; H180 11.44 8.04 22.97; H181 10.47 7.06 24.07; H182 11.56 4.43 22.88; H183 12.93 4.73 21.78; H184 11.65 3.59 21.34"}, {"state": "H(Me₂amd)", "formula": "C₄H₁₀N₂", "other_starts_relaxed_by_dft_lie_higher_by_eV": [0.05], "bonded_neighbours_Å": {"H1": "N2 1.00"}, "bader_charges_e": {"H1": 0.39, "N6": -1.24}}, {"state": "HF", "formula": "HF", "bonded_neighbours_Å": {"H1": "F2 0.92"}, "bader_charges_e": {"H1": 0.72, "F2": -0.72}}, {"state": "the surface without its Ti atom and 4 F", "formula": "Ti₄₇O₈₄F₂₀", "other_starts_relaxed_by_dft_lie_higher_by_eV": [0.09, 0.11, 0.27], "bonded_neighbours_Å": {"F151": "Ti123 1.98, Ti141 2.00", "O138": "Ti121 1.79, Ti140 1.85", "O118": "Ti124 1.79, Ti108 1.86", "O131": "Ti123 1.77, Ti121 1.84", "Ti123": "O131 1.77, O111 1.88, O115 1.97, O130 2.08, F151 1.98, F147 1.98", "Ti124": "O114 1.78, O118 1.79, O129 1.93, O127 1.93, O135 2.14", "Ti140": "O120 1.80, O137 1.84, O138 1.85, O134 1.94, O128 2.07", "Ti141": "F148 1.76, F151 2.00, F144 2.04, O134 1.86, O130 1.89, O117 2.06"}, "gap_eV": {"r²SCAN+rVV10": 2.94, "HSE06-D3(BJ)": 4.1}, "dipole_e_Å": 0.5, "positions_Å": "O118 18.85 7.41 17.59; Ti123 9.31 3.95 18.30; Ti124 18.87 9.12 18.12; O131 7.54 3.99 18.49; O138 16.89 5.73 19.19; Ti140 15.12 6.24 19.05; Ti141 11.41 6.06 19.31; F151 9.44 5.80 19.01"}, {"state": "TiF₂(Me₂amd)₂", "formula": "TiC₈H₁₈N₄F₂", "bonded_neighbours_Å": {"Ti1": "F3 1.79, F2 1.81, N19 2.04, N8 2.06, N4 2.12, N23 2.17, C6 2.48, C21 2.51"}, "bader_charges_e": {"Ti1": 2.32, "F2": -0.67, "F3": -0.66, "N4": -1.29, "N8": -1.29, "N19": -1.31, "N23": -1.29}, "homo_lumo_gap_eV": {"r²SCAN+rVV10": 2.9, "HSE06-D3(BJ)": 4.03}, "positions_Å": "Ti1 9.05 8.20 10.14; F2 9.96 7.03 9.10; F3 7.40 7.53 9.97; N4 8.77 9.25 11.96; C5 8.47 10.61 12.31; C6 9.80 8.61 12.48; C7 10.66 9.13 13.59; N8 10.04 7.48 11.81; C9 11.20 6.65 12.03; H10 7.52 10.89 11.85; H11 8.37 10.75 13.39; H12 9.23 11.31 11.93; H13 11.33 9.90 13.19; H14 11.25 8.34 14.04; H15 10.04 9.60 14.35; H16 11.09 6.05 12.94; H17 11.29 5.96 11.19; H18 12.13 7.22 12.10; N19 8.52 9.85 9.05; C20 7.38 10.31 8.31; C21 9.78 10.21 8.82; C22 10.20 11.07 7.67; N23 10.60 9.65 9.69; C24 12.02 9.54 9.43; H25 7.16 11.37 8.52; H26 7.50 10.20 7.23; H27 6.51 9.72 8.61; H28 11.03 11.72 7.95; H29 10.54 10.44 6.84; H30 9.38 11.68 7.31; H31 12.45 10.47 9.04; H32 12.24 8.73 8.73; H33 12.53 9.31 10.37"}, {"state": "TiF₄", "formula": "TiF₄", "bonded_neighbours_Å": {"Ti1": "F4 1.75, F5 1.75, F3 1.75, F2 1.75"}, "bader_charges_e": {"Ti1": 2.42, "F5": -0.61}}]}, "run_times": ["r²SCAN+rVV10 relaxation in our DFT code, with the learned potential PET-MAD choosing the steps, 17 runs (151 to 184 atoms): 128 to 2,990 s each on 16 vCPUs (AMD EPYC, AMD EPYC 9755, Intel Xeon).", "r²SCAN+rVV10 single point in our DFT code, with a search for lower electronic states, 17 runs (151 to 184 atoms): 358 to 2,793 s each on 16 vCPUs (AMD EPYC, AMD EPYC 9755, Intel Xeon, Intel Xeon 6975P-C).", "search for low forms with the learned potential PET-MAD and D3(BJ), 7 runs (151 to 184 atoms): 2,353 to 7,332 s each on 16 vCPUs (AMD EPYC, Intel Xeon).", "search for low forms with the learned potential PET-MAD and D3(BJ) (156 atoms): 3,564 s on 32 vCPUs (AMD EPYC).", "rev-vdW-DF2 single point in our DFT code, with a search for lower electronic states, 5 runs (151 to 184 atoms): 239 to 635 s each on 16 vCPUs (AMD EPYC, AMD EPYC 9755, Intel Xeon, Intel Xeon 6975P-C).", "RPBE single point in our DFT code, with a search for lower electronic states, 5 runs (151 to 184 atoms): 280 to 950 s each on 16 vCPUs (AMD EPYC, AMD EPYC 9755, Intel Xeon Platinum 8488C).", "HSE06-D3(BJ) single point in our DFT code, with a search for lower electronic states (156 atoms): 48 s on one H200.", "ωB97M-V single point in our DFT code, with a search for lower electronic states (156 atoms): 125 s on one H200.", "HSE06-D3(BJ) single point in our DFT code, with a search for lower electronic states, 4 runs (151 to 184 atoms): 55 to 59 s each on one H100.", "ωB97M-V single point in our DFT code, with a search for lower electronic states, 3 runs (151 to 184 atoms): 136 to 190 s each on one H100.", "search for a molecule's low forms with the learned potential OrbMol-v2, 4 runs (2 to 33 atoms): 13 to 137 s each on 8 vCPUs (AMD EPYC, Intel Xeon).", "r²SCAN+rVV10 relaxation of a molecule in our DFT code, with the learned potential OrbMol-v2 choosing the steps, 5 runs (2 to 33 atoms): 12 to 254 s each on 16 vCPUs (AMD EPYC).", "r²SCAN+rVV10 single point of a molecule in our DFT code, with a search for lower electronic states, 4 runs (2 to 16 atoms): 32 to 60 s each on 8 vCPUs (AMD EPYC).", "rev-vdW-DF2 single point of a molecule in our DFT code, with a search for lower electronic states, 3 runs (2 to 16 atoms): 18 to 47 s each on 8 vCPUs (AMD EPYC).", "RPBE single point of a molecule in our DFT code, with a search for lower electronic states, 3 runs (2 to 16 atoms): 9 to 29 s each on 8 vCPUs (AMD EPYC).", "HSE06-D3(BJ) single point of a molecule in our DFT code, with a search for lower electronic states, 2 runs (16 to 33 atoms): 27 to 111 s each on 16 vCPUs (AMD EPYC).", "ωB97M-V single point of a molecule in our DFT code, with a search for lower electronic states (16 atoms): 129 s on 16 vCPUs (AMD EPYC).", "HSE06-D3(BJ) single point of a molecule in our DFT code, with a search for lower electronic states (2 atoms): 19 s on 8 vCPUs (AMD EPYC).", "ωB97M-V single point of a molecule in our DFT code, with a search for lower electronic states (2 atoms): 66 s on 8 vCPUs (AMD EPYC).", "r²SCAN+rVV10 single point of a molecule in our DFT code, with a search for lower electronic states (33 atoms): 100 s on 16 vCPUs (Intel Xeon 6975P-C).", "rev-vdW-DF2 single point of a molecule in our DFT code, with a search for lower electronic states (33 atoms): 62 s on 16 vCPUs (AMD EPYC 9755).", "RPBE single point of a molecule in our DFT code, with a search for lower electronic states (33 atoms): 35 s on 16 vCPUs (Intel Xeon 6975P-C).", "a run of our DFT code that needed more memory (33 atoms): 227 s on 16 vCPUs (AMD EPYC).", "ωB97M-V single point of a molecule in our DFT code, with a search for lower electronic states (33 atoms): 32 s on one H100.", "HSE06-D3(BJ) single point of a molecule in our DFT code, with a search for lower electronic states (5 atoms): 11 s on one H200.", "ωB97M-V single point of a molecule in our DFT code, with a search for lower electronic states (5 atoms): 10 s on one H200."]}